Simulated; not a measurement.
{"series": "Scattering at the faces of Rh (fcc), with one adsorbed N in the cell", "what_changes": "the face", "about": "These values are gathered from the members' own records, and the series may have further members that aren't given here. A pair of members is compared in the methods that have both. The methods disagree on it if two put it in opposite orders, each by more than any stated margin, and it's otherwise too close to tell if one is within that margin. Signs are counted likewise. A percentage is null where the mean size is within the margin. Agreement between methods doesn't show that they're right.", "quantities": [{"quantity": "the defect's cross-section, in Å²", "methods_and_checks": ["Plane-wave PAW DFT in the DFT code gave the probabilities with which the face reflects each Bloch state at the Fermi level of a half-infinite crystal into each other one. Boltzmann's equation then gave what that costs a current along the face, with the crystal's own band velocities and one mean free path for all states. Nothing is fitted. Structures were relaxed in r²SCAN (with rVV10 under a sheet), in cells about 1 nm wide, but for steps and ordered layers. A learned potential first relaxed any defects and roughness, and annealed or melted any cover that was laid at random, which may have ordered. All methods share those structures. Faces and their endings were chosen by their geometry, and not by their energies. drift_lost is 0 for a face that keeps every electron's velocity along it, and 1 for a diffuse one, and it passes 1 where electrons are turned back. One minus it is the specularity that gives a thick film the same resistivity under Fuchs' boundary condition on this crystal's own Fermi surface. That isn't the one that the free-electron formula would fit, nor the share that keeps its wavevector. The added resistivity times the thickness is for one such face on a film that is much thicker than the mean free path, and doesn't depend on that path. Both are means over the current's directions in the face, unless one is named. A point defect's cross-section is the rise in drift_lost over the flat bare face's, times the area for each defect. The atoms are frozen. Left out are roughness on scales beyond the cell, any conduction by surface states or by a covering layer itself, collisions while an electron lingers at the face, and a thin film's own quantised bands. This method missed its lab check. The main method differed from 14 measured rises in resistivity of thin single-crystal films, of 6 elemental metals, by a factor of 1.8 on average (all too low), with a guessed roughness or cover and the other face diffuse. In the one magnet it was over fourfold too low. It differed from 12 measured effects of covering or roughening a face by a factor of 2.0 on average, and on differences between one metal's covers did hardly better than predicting none. Nearly all of those measurements are from one laboratory. No compound has a firm check. Earlier calculations of scattering at faces missed too. For adsorbates in eight small cells, a cutoff of 570 eV, a thicker slab and a denser self-consistent mesh each moved drift_lost by at most 1.5%, four times the summed k-points by at most 3% (but one bare face's by 7%), and a deeper and finer relaxation by at most 6%. Cells 1.5 times as wide moved it by at most 3% for four rough faces and by +13% for an oxidised one, and raised four lone adsorbates' cross-sections by 0 to 23%. A smearing of 0.2 eV can itself change a face's reflections. Quantum wave packets, in tight-binding models fitted to DFT, were run on wide unrelaxed films 4 to 10 nm thick, with a lifetime of 15 fs. Their rise over the bulk's resistivity was the following multiple of this model's for the same finite film: 1.07 to 1.4 for rough Cu(111) and Cu(100), 1.4 to 1.6 for rough Rh(111), 1.6 to 2.4 for rough Mo(100), 0.8 to 0.9 for flat Cu(111), 1.2 to 1.3 for flat Rh(111), and 1.6 to 1.9 for flat Mo(100). On flat Cu(100) they gave a rise of 2 to 4%, where this model gives under 0.5%."], "members": [{"member": "Rh(111)", "note": "It has one in each 100 Å².", "r²SCAN": 15.6, "PBEsol": 15.5, "LAK": 16.3}, {"member": "Rh(100)", "note": "It has one in each 116 Å².", "r²SCAN": 17.8, "PBEsol": 18.9, "LAK": 17.1}, {"member": "Rh(110)", "note": "It has one in each 123 Å².", "r²SCAN": 10.4, "PBEsol": 12.5, "LAK": 10.4}], "agreement": {"margin": 1.5, "all methods": {"on_each_member's_sign": {"agree": 3, "disagree": 0}, "on_each_pair's_order": {"agree": 2, "disagree": 0, "too_close_to_tell": 1}}, "PBEsol against r²SCAN": {"on_each_member's_sign": {"agree": 3, "disagree": 0}, "on_each_pair's_order": {"agree": 3, "disagree": 0}, "mean_difference": 1.03, "mean_absolute_difference_as_percent_of_the_mean_size": 7.5, "mean_absolute_difference_in_changes_between_members_as_percent_of_their_mean_size": 29.7}, "LAK against r²SCAN": {"on_each_member's_sign": {"agree": 3, "disagree": 0}, "on_each_pair's_order": {"agree": 2, "disagree": 0, "too_close_to_tell": 1}, "mean_difference": 0.0, "mean_absolute_difference_as_percent_of_the_mean_size": 3.2, "mean_absolute_difference_in_changes_between_members_as_percent_of_their_mean_size": 18.9}}}, {"quantity": "the rise in resistivity times thickness for one defect on each nm², in µΩ cm nm", "methods_and_checks": ["Plane-wave PAW DFT in the DFT code gave the probabilities with which the face reflects each Bloch state at the Fermi level of a half-infinite crystal into each other one. Boltzmann's equation then gave what that costs a current along the face, with the crystal's own band velocities and one mean free path for all states. Nothing is fitted. Structures were relaxed in r²SCAN (with rVV10 under a sheet), in cells about 1 nm wide, but for steps and ordered layers. A learned potential first relaxed any defects and roughness, and annealed or melted any cover that was laid at random, which may have ordered. All methods share those structures. Faces and their endings were chosen by their geometry, and not by their energies. drift_lost is 0 for a face that keeps every electron's velocity along it, and 1 for a diffuse one, and it passes 1 where electrons are turned back. One minus it is the specularity that gives a thick film the same resistivity under Fuchs' boundary condition on this crystal's own Fermi surface. That isn't the one that the free-electron formula would fit, nor the share that keeps its wavevector. The added resistivity times the thickness is for one such face on a film that is much thicker than the mean free path, and doesn't depend on that path. Both are means over the current's directions in the face, unless one is named. A point defect's cross-section is the rise in drift_lost over the flat bare face's, times the area for each defect. The atoms are frozen. Left out are roughness on scales beyond the cell, any conduction by surface states or by a covering layer itself, collisions while an electron lingers at the face, and a thin film's own quantised bands. This method missed its lab check. The main method differed from 14 measured rises in resistivity of thin single-crystal films, of 6 elemental metals, by a factor of 1.8 on average (all too low), with a guessed roughness or cover and the other face diffuse. In the one magnet it was over fourfold too low. It differed from 12 measured effects of covering or roughening a face by a factor of 2.0 on average, and on differences between one metal's covers did hardly better than predicting none. Nearly all of those measurements are from one laboratory. No compound has a firm check. Earlier calculations of scattering at faces missed too. For adsorbates in eight small cells, a cutoff of 570 eV, a thicker slab and a denser self-consistent mesh each moved drift_lost by at most 1.5%, four times the summed k-points by at most 3% (but one bare face's by 7%), and a deeper and finer relaxation by at most 6%. Cells 1.5 times as wide moved it by at most 3% for four rough faces and by +13% for an oxidised one, and raised four lone adsorbates' cross-sections by 0 to 23%. A smearing of 0.2 eV can itself change a face's reflections. Quantum wave packets, in tight-binding models fitted to DFT, were run on wide unrelaxed films 4 to 10 nm thick, with a lifetime of 15 fs. Their rise over the bulk's resistivity was the following multiple of this model's for the same finite film: 1.07 to 1.4 for rough Cu(111) and Cu(100), 1.4 to 1.6 for rough Rh(111), 1.6 to 2.4 for rough Mo(100), 0.8 to 0.9 for flat Cu(111), 1.2 to 1.3 for flat Rh(111), and 1.6 to 1.9 for flat Mo(100). On flat Cu(100) they gave a rise of 2 to 4%, where this model gives under 0.5%."], "members": [{"member": "Rh(111)", "note": "It has one in each 100 Å².", "r²SCAN": 0.81, "PBEsol": 0.81, "LAK": 0.85}, {"member": "Rh(100)", "note": "It has one in each 116 Å².", "r²SCAN": 1.18, "PBEsol": 1.26, "LAK": 1.13}, {"member": "Rh(110)", "note": "It has one in each 123 Å².", "r²SCAN": 0.62, "PBEsol": 0.75, "LAK": 0.62}], "agreement": {"margin": 0.2, "all methods": {"on_each_member's_sign": {"agree": 3, "disagree": 0}, "on_each_pair's_order": {"agree": 2, "disagree": 0, "too_close_to_tell": 1}}, "PBEsol against r²SCAN": {"on_each_member's_sign": {"agree": 3, "disagree": 0}, "on_each_pair's_order": {"agree": 2, "disagree": 0, "too_close_to_tell": 1}, "mean_difference": 0.07, "mean_absolute_difference_as_percent_of_the_mean_size": 8.0, "mean_absolute_difference_in_changes_between_members_as_percent_of_their_mean_size": 23.2}, "LAK against r²SCAN": {"on_each_member's_sign": {"agree": 3, "disagree": 0}, "on_each_pair's_order": {"agree": 2, "disagree": 0, "too_close_to_tell": 1}, "mean_difference": -0.00333, "mean_absolute_difference_as_percent_of_the_mean_size": 3.4, "mean_absolute_difference_in_changes_between_members_as_percent_of_their_mean_size": 16.1}}}]}